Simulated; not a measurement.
{"formula": "MnAs", "space_group": "P6_3/mmc", "property": "plasma frequency and Fermi velocity", "method": {"name": "r²SCAN", "program": "The DFT code and BoltzTraP2 26.3.1", "known_error": "In our tests on 28 metals, its plasma frequencies missed the measured ones by 13% in the median and were mostly too high, most of all in the magnets Fe and FeSn, at 1.7 and 2.6 times the measured."}, "notes": ["BoltzTraP2 interpolated the bands from 3978 irreducible k-points. The sums over the Fermi surface are at 300 K, without spin–orbit coupling. The plasma frequency is Drude's, unscreened. All electrons are taken to have one mean free path λ, which isn't calculated. Correlations that make electrons heavier are left out.", "These are the figures of the magnetic order that is given, and can change much with that order.", "The remaining notes are on the crystal's structure and ground state.", "r²SCAN can give a metal moments that are too large, or that the real one lacks, and can choose the wrong order.", "r²SCAN's large moments on Mn made several metals' volumes over 5% too large in our tests."], "structure": {"cell": {"a": 3.748, "c": 5.707}, "sites": [["Mn", "2a", 0, 0, 0], ["As", "2c", "1/3", "2/3", 0.25]], "relaxed_in": "r²SCAN", "starting_structure": "a measured one from the Crystallography Open Database"}, "values": {"plasma_frequency_eV": 5.11, "rms_fermi_velocity_1e5_m_per_s": 6.67, "resistivity_times_mean_free_path_1e-16_ohm_m2": 13.4, "lowest_plasma_frequency_eV": 4.98, "highest_plasma_frequency_eV": 5.36, "resistivity_times_mean_free_path_along_best_axis_1e-16_ohm_m2": 11.9, "resistivity_times_mean_free_path_along_worst_axis_1e-16_ohm_m2": 14.2, "spin_polarisation_of_current_percent": 52}, "measured": ["Measured: plasma energy 3.03 eV (polycrystal, optical measurement)."], "ground_state": {"method": "r²SCAN", "program": "dft", "energy_above_hull_meV_per_atom": 0, "magnetic_order": "ferromagnetic"}, "notes_on_the_results": {"notes": ["The plasma frequency is 4.98 eV in the ab plane and 5.36 along c, with a root mean square of 5.11.", "The resistivity times λ is 14.2 × 10⁻¹⁶ Ω m² in the ab plane and 11.9 along c, with a harmonic mean of 13.4.", "The mean plasma frequency is 4.46 eV for the majority spin and 2.49 eV for the minority spin, which add in squares. In these sums the two spins have 0.21 and 0.18 states per eV and atom, with root-mean-square velocities of 8.02 and 4.73 × 10⁵ m/s. With one relaxation time, the current's spin polarisation is 52%, in favour of the majority spin."]}, "run_times": {"this_property": ["r²SCAN single point with band energies (4 atoms, 3,600 k-points, bands at 100 k-points, spin-polarised): 24 s on 4 vCPUs (AMD EPYC).", "r²SCAN single point with band energies, 12 runs (4 atoms, 3,600 k-points, spin-polarised): from 11 s (bands at 252 k-points) to 18 s (bands at 994 k-points) on 16 vCPUs (AMD EPYC), summing to 2.7 min.", "BoltzTraP2, band interpolation and Boltzmann transport, 4 runs (4 atoms): from 14 s (9 bands, 100 irreducible k-points) to 32 s (8 bands, 1,440 irreducible k-points) on 4 vCPUs, summing to 77 s.", "BoltzTraP2, band interpolation and Boltzmann transport (4 atoms, 8 bands, 3,978 irreducible k-points): 99 s on 32 vCPUs (AMD EPYC).", "Together these used 1.7 vCPU-hours."]}}